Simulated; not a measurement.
{"material": "amorphous Ti₅₉Ta₃₃Ni₈", "nominal_atomic_percent": {"Ni": 8.0, "Ta": 33.0, "Ti": 59.0}, "how_its_cells_were_made": "The learned potential PET-MAD-S 1.6 cooled 6 melts of about 100 atoms (starting temperature 1900 to 2300 K) at 15 to 54 K/ps, with its pressure corrected to DFT's, to 45% of their starting temperature, and then to 300 K in a few ps. VASP, in r²SCAN at one k-point, without spin, then relaxed each glass's atoms and volume at 0 K. So fast a quench leaves more disorder than a real glass has, and the composition may really crystallise or unmix.", "cell": "Number 2 of 5. One cell's values scatter about the glass's.", "atoms_in_the_cell": {"Ni": 8, "Ta": 34, "Ti": 60}, "structure": {"method": "A learned potential's quench, relaxed in r²SCAN by VASP.", "cubic_cell_side_angstrom": 12.036, "positions_angstrom": {"Ni": [[11.29, 1.42, 2.57], [7.66, 11.48, 1.6], [0.11, 2.42, 0.59], [5.07, 5.34, 8.32], [0.41, 6.43, 1.85], [5.48, 7.6, 9.62], [3.77, 7.64, 7.95], [3.85, 5.02, 0.05]], "Ta": [[3.19, 9.96, 0.02], [3.79, 10.54, 4.55], [9.58, 11.17, 8.42], [1.46, 4.46, 11.82], [1.64, 2.66, 7.33], [7.84, 1.58, 7.46], [5.3, 0.03, 6.43], [7.02, 2.31, 2.23], [1.92, 8.38, 9.93], [3.11, 5.52, 2.41], [11.89, 2.2, 4.98], [11.16, 11.98, 10.57], [9.98, 8.59, 10.45], [6.58, 11.72, 9.14], [9.21, 5.91, 11.03], [6.1, 2.48, 9.37], [11.77, 9.28, 8.45], [2.21, 0.44, 5.65], [1.15, 1.85, 10.03], [9.5, 3.22, 3.1], [3.36, 0.63, 8.36], [8.89, 4.11, 8.76], [10.84, 3.46, 10.75], [8.83, 5.93, 6.23], [8.36, 5.84, 1.88], [11.8, 8.64, 3.09], [8.86, 1.51, 10.02], [6.87, 0.91, 11.8], [0.76, 4.64, 9.07], [6.98, 2.04, 4.95], [11.85, 4.75, 6.29], [11.14, 7.45, 5.67], [0.38, 0.0, 7.65], [10.94, 10.14, 5.99]], "Ti": [[10.7, 4.8, 1.04], [9.95, 0.65, 6.02], [9.31, 10.1, 3.83], [10.38, 10.67, 1.44], [2.12, 7.24, 0.47], [7.66, 9.07, 1.96], [10.92, 2.31, 8.09], [1.39, 6.36, 4.45], [11.93, 11.48, 3.84], [6.15, 6.88, 6.34], [6.05, 5.2, 10.52], [6.26, 9.16, 4.63], [4.49, 2.72, 6.7], [8.66, 10.84, 11.24], [9.08, 0.6, 3.4], [4.98, 9.58, 2.13], [1.69, 11.06, 10.01], [7.35, 4.76, 4.14], [3.19, 6.09, 9.95], [6.52, 11.61, 3.73], [4.74, 4.89, 4.77], [4.21, 0.54, 10.82], [9.32, 3.31, 5.91], [5.76, 7.0, 3.31], [10.57, 6.46, 8.42], [2.64, 2.11, 0.5], [2.38, 3.6, 4.75], [4.77, 7.64, 11.96], [7.81, 10.95, 6.24], [5.99, 5.18, 1.38], [3.72, 7.65, 5.41], [9.68, 1.41, 0.67], [1.41, 9.2, 5.13], [4.37, 1.28, 4.11], [3.03, 5.17, 7.05], [3.46, 3.42, 9.59], [2.46, 9.97, 7.43], [0.62, 3.88, 2.67], [8.08, 3.56, 11.88], [5.14, 2.99, 11.99], [5.98, 10.21, 11.62], [2.72, 8.29, 2.91], [8.8, 8.53, 7.03], [4.33, 3.25, 2.55], [7.45, 9.18, 9.33], [0.73, 0.08, 0.65], [2.13, 10.76, 2.36], [1.22, 7.06, 7.44], [4.67, 0.36, 1.53], [1.83, 1.39, 3.06], [4.32, 10.07, 9.48], [7.42, 7.64, 11.75], [10.56, 5.65, 3.7], [10.09, 7.74, 1.14], [7.63, 6.53, 8.7], [0.32, 9.36, 0.11], [8.69, 7.7, 4.22], [11.93, 6.65, 10.94], [5.49, 9.37, 7.23], [6.76, 4.22, 6.99]]}}, "density": {"method": "The volume that VASP's r²SCAN gave after the learned potential's quench.", "known_error": "Against 31 measured amorphous metals it was 3% high on average, and its root-mean-square error in a change was 9%.", "g_per_cm3": 9.04}, "resistivity": {"method": "Calculated by the Kubo–Greenwood formula, in r²SCAN without spin, by our plane-wave PAW DFT code, at 500 eV on a shifted 3×3×3 mesh. The formula's delta function is broadened to a half-width of 0.1 eV at 1/e of its height. The conductivity is averaged over the axes. The structure is VASP's relaxed one, with no thermal motion, so the temperature enters only by the Fermi function. Spin–orbit coupling, localisation beyond the cell, and a real sample's impurities, voids and surfaces are left out.", "known_error": "It narrowly missed our bar on 93 measured amorphous metals with under 40% of Mn, Fe and Co. It was about 10% low on average, and the root-mean-square error of the logarithm was 26% (32% among films), against 53% for one constant. By a split made afterwards, the 71 that are based on transition metals give 21% against 28%, with 83% of clearly different pairs in the right order, where our bar is 85%. All ten that measure over 300 µΩ cm came out at 0.4 to 0.7 of that. Only one of the 93 held nitrogen, and none was a boride or phosphide of an early transition metal.", "cautions": ["Some of these results are doubtful; see the notes after them."], "at_300_k_microohm_cm": 167.0, "at_other_broadenings_microohm_cm": {"0.05 eV": 170.0, "0.2 eV": 164.0, "0.4 eV": 151.0}, "notes_on_the_results": {"cautions": ["In this cell, Bragg reflections are stronger than in most of our glasses, and such partial order can lower the resistivity.", "Among the checked alloys that were calculated at 100 to 200 µΩ cm, one constant did as well as this method (22%), so a small difference from another such alloy may not be real."]}}, "density_of_states": {"method": "Our sums over the same levels, in r²SCAN without spin, by our plane-wave PAW DFT code, each broadened by exp(−x²/s²) with s = 0.15 eV, and counting both spins.", "known_error": "It wasn't checked against measurements. A measured Sommerfeld coefficient is larger than the bare one, by the electrons' coupling to vibrations and spins.", "at_the_fermi_level_per_ev_and_atom": 1.1}, "run_times": ["r²SCAN ground state and Kubo–Greenwood sums in our DFT code (102 atoms): 362 s on 16 vCPUs (AMD EPYC)."]}